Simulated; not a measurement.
{"formula": "Sr2LaGa4", "space_group": "Immm", "property": "electric field gradients and quadrupole couplings", "method": {"name": "r²SCAN", "program": "dft", "known_error": "In our tests on 74 crystals, 83 quadrupole couplings of various elements lay typically 10% from the measured ones, and within 25% four times in five, though small ones can be far off."}, "notes": ["The gradients are for atoms at rest. Vzz is the tensor's principal value of largest size. A coupling is the size of eQVzz/h, for the isotope's tabulated quadrupole moment Q (Stone, IAEA, INDC(NDS)-0833, 2021). A site's number counts its element's sites in the structure's order."], "caution": "Some of these results are doubtful; see the notes after them.", "structure": {"cell": {"a": 4.341, "b": 4.585, "c": 19.645}, "sites": [["Sr", "4i", 0, 0, 0.1826], ["La", "2b", 0, 0.5, 0.5], ["Ga", "4i", 0, 0, 0.3696], ["Ga", "4j", 0.5, 0, 0.4372]], "relaxed_in": "r²SCAN", "starting_structure": "a calculated one from the Alexandria database"}, "values": {"sites": {"Sr": {"Vzz_1e21_V_per_m2": 0.53, "asymmetry": 0.85, "isotope": "87Sr", "quadrupole_coupling_size_MHz": 3.92, "highest_NQR_line_MHz": 0.614}, "La": {"Vzz_1e21_V_per_m2": -2.34, "asymmetry": 0.11, "isotope": "139La", "quadrupole_coupling_size_MHz": 11.7, "highest_NQR_line_MHz": 2.5}, "Ga1": {"Vzz_1e21_V_per_m2": 2.8, "asymmetry": 0.17, "Vzz_axis": "along b", "isotope": "69Ga", "quadrupole_coupling_size_MHz": 11.6, "highest_NQR_line_MHz": 5.82}, "Ga2": {"Vzz_1e21_V_per_m2": -1.54, "asymmetry": 0.29, "Vzz_axis": "along a", "isotope": "69Ga", "quadrupole_coupling_size_MHz": 6.38, "highest_NQR_line_MHz": 3.24}}}, "ground_state": {"method": "r²SCAN", "program": "dft", "energy_above_hull_meV_per_atom": 15, "magnetic_order": "none"}, "notes_on_the_results": {"notes": ["By Löwdin's projections, Ga1's p orbital along the axis of Vzz holds 0.81 electrons, and the two across it 0.81 each on average; Ga2's p orbital along the axis of Vzz holds 0.75 electrons, and the two across it 0.80 each on average. These counts move charge from anions to cations, so they compare only between sites with like neighbours, and to about 0.03 electron. In our tests an imbalance of under 0.2 electron followed the gradient poorly.", "At Sr and La, a coarser mesh of k-points may change the gradient by up to a quarter, or by 0.04 × 10²¹ V/m² where it is small.", "Where the asymmetry is near 1, Vzz's sign and axis say little."]}, "run_times": {"this_property": ["r²SCAN single point with electric field gradients, 2 runs (7 atoms): 24 s (1,125 k-points) and 25 s (2,160 k-points) on 16 vCPUs.", "r²SCAN single point (7 atoms, 512 k-points): 37 s on 4 vCPUs (AMD EPYC).", "Together these used 16 vCPU-minutes."]}}